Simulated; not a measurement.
{"formula": "Mn3CrTe4", "space_group": "P-3m1", "property": "optical response and colour of a metal", "method": {"name": "r²SCAN", "program": "dft", "known_error": "In our tests on 21 metals, its reflectance near 633 nm missed the measured one by 4 percentage points in the median, but by 19 to 28 in copper, TiN and AuAl₂, and in an earlier test by 38 in VN."}, "notes": ["The spectrum is that of independent particles, without local fields or spin–orbit coupling. The free electrons' damping isn't calculated, but taken as 0.1 eV. The transitions between bands are smeared by 0.1 eV, and their lifetimes, which would smooth peaks and dips, are left out.", "A reflectance is a flat surface's at normal incidence, and the colour is that of its mirror reflection in daylight. They and ε are means over polarisations. The film is free-standing and has that mean ε, and the sunlight is AM1.5G. The sphere is far smaller than the wavelength, and a value for a range is a mean over photon energy.", "These are the figures of the magnetic order that is given, and can change much with that order. The plasma energy and colour can be far off if the moments are false.", "The lowest plasmon is taken as the first energy at which ε₁ rises through zero with an ε₂ under 2, or under 5 if that zero is sharp. The strongest peak of energy loss can lie far higher. Over 8 eV ε₁ often grazes zero, so the plasmon can be many eV wide, and another zero could have counted. Its energy hasn't been tested against measurement.", "The remaining notes are on the crystal's structure and ground state.", "r²SCAN can give a metal moments that are too large, or that the real one lacks, and can choose the wrong order.", "r²SCAN's large moments on Mn made several metals' volumes over 5% too large in our tests.", "r²SCAN puts the magnetic metals Cr, Fe and Co too low in energy beside many of their compounds, so this crystal's energy above the hull may be too high."], "structure": {"cell": {"a": 4.117, "c": 13.09}, "sites": [["Mn", "1a", 0, 0, 0], ["Mn", "2c", 0, 0, 0.2528], ["Cr", "1b", 0, 0, 0.5], ["Te", "2d", "1/3", "2/3", 0.1263], ["Te", "2d", "1/3", "2/3", 0.6207]], "relaxed_in": "r²SCAN", "starting_structure": "a calculated one from the Materials Project"}, "values": {"unscreened_plasma_energy_of_free_electrons_eV": 1.28, "least_unscreened_plasma_energy_over_polarisations_eV": 1.15, "polarisation_of_plasmon_and_onset": "across c", "lowest_plasmon_eV": 16.34, "interband_onset_eV": null, "reflectance_percent": {"450 nm": 39, "550 nm": 37, "633 nm": 37, "650 nm": 37}, "permittivity_at_633_nm": {"ε1": 12, "ε2": 9.0}, "interband_ε2": {"0.5 eV": 1.2, "0.75 eV": 7.2, "1 eV": 10, "1.25 eV": 6.9, "1.5 eV": 8.6, "2 eV": 9.3, "3 eV": 12, "5 eV": 9.1}, "colour_CIELAB": {"L*": 68, "a*": 0, "b*": -2, "C*": 2}, "sunlight_absorbed_by_an_opaque_piece_percent": 63, "daylight_through_a_10_nm_film_percent": 37, "width_of_hyperbolic_range_eV": 0.0, "absorption_of_a_small_sphere_in_water_um2_per_um3": {"400 to 700 nm": 9.2, "700 to 1350 nm": 3.9}, "mean_interband_ε2_from_800_to_2500_nm": 7.2}, "ground_state": {"method": "r²SCAN", "program": "dft", "energy_above_hull_meV_per_atom": 77, "magnetic_order": "ferrimagnetic"}, "notes_on_the_results": {"notes": ["The free electrons' plasma energy is 1.28 eV (1.3 across c and 1.2 along c). The plasmon is given for light polarised across c, where the crystal conducts best. That polarisation's ε₁ first rises through zero at 0.44 eV, but with an ε₂ of 5.7 that is too damped to count as a plasmon. The lowest zero that is sharp, or has little loss, is the plasmon at 16.34 eV.", "Up to 8 eV, the mean ε₂ of the transitions between bands has local peaks of 12 at 0.9 eV and 13 at 3.2 eV. For light polarised across c, the ε₂ of the transitions between bands is already over 1 at 0.3 eV, the lowest energy that is looked at, so no onset is given. A clear window, in which it stays under 1 just above the plasmon, is looked for only where the plasmon lies under 5 eV.", "The absorption of a small sphere of it in water has no strong, clear peak between 0.5 and 5 eV, but rises to 49 μm² per μm³ by 5 eV. The sphere's plasmon needs ε₁ near −3.5 and a small ε₂.", "From 4.93 eV to 6.01 eV, ε₁ is negative for one polarisation and positive for another. But to count as hyperbolic it has to be larger in size than ε₂ in both, and no such range is 0.05 eV wide. Within that stretch it comes nearest at 5.77 eV, where ε is 1.3 + 8.7i across c and −1.2 + 8.3i along c."]}, "run_times": {"this_property": ["r²SCAN single point with independent-particle optics (8 atoms, 576 k-points, 136 bands, k·p interpolation between the k-points, spin-polarised): 82 s on 16 vCPUs (Intel Xeon)."]}}